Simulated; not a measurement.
{"material": "amorphous SiO₂/largely crystalline HfO₂ with an oxide layer of 75% B and 25% Ti", "family": "dipole layers between amorphous silica and largely crystalline hafnia", "design": {"dopant": "B", "codopant": "Ti", "share": 25}, "added_cations_1e14_per_cm2": {"B": 5.44, "Ti": 1.81}, "method": "Learned potentials made this structure. NEP89 quenched the two films, and PET-MAD relaxed them, and then, with every mass set to 25 u, melted the middle of the stack at 5000 K, held it at 3200 K for 4.5 ps, cooled it to 1400 K in 9 ps and then to 100 K, and relaxed it. r²SCAN at 500 eV (PAW, Γ point, dipole correction) then relaxed it for up to 12 steps, towards 0.12 eV/Å. Atoms tagged 0 stayed where the potentials put them, and those tagged 2 moved as one body. The undoped stacks' and crystalline oxides' values were calculated beforehand in the DFT code, with the same PAW files. A threshold shift is the vacuum step of a blank, which is the same stack with a layer of HfO₂, less this stack's.", "check_against_measurements": "This method missed its check: for six elements, differences between mean shifts were 0.32 V off, where 0.25 was allowed and predicting no change gives 0.44. That supports a large change's direction, and not its size. The other quantities are unchecked. No measured shift was compared for B. Measured with Ti alone, in other stacks: about +0.25 V for 1 nm of its oxide (Maeng et al., Applied Physics Letters 96, 082905, 2010).", "limits": "There is no silicon channel, gate metal or fixed charge, and the layer was put at the interface by hand. The potentials have no explicit long-range electrostatics. PET-MAD's energies favour large dipoles more than r²SCAN's do, so it probably exaggerates differences between layers. The slab's free faces can set its gap. The melt's height is fixed by an assumed volume for each oxide, which the added thickness mostly repeats.", "note": "This is one small glass. Its step scatters from glass to glass by 0.6 to 1.2 V, depending on the layer, so only the mean of many is a prediction. A state's shares are as the DFT code divides it among the atoms, and another division would give other shares.", "zero_of_the_shifts": "The blank only adds HfO₂ to HfO₂, which should shift nothing, yet its vacuum step lies 0.26 ± 0.05 V from that of the stack with no layer, for an unknown cause. So the zero of these shifts is unsure by about that much, and those from the blank were mostly more negative than the measured ones. This layer's mean shift is negative from the blank and positive from the stack with no layer, so the calculation doesn't show which way it moves a threshold.", "threshold_shift_of_all_cells_V": {"mean": -0.088, "standard_error": 0.072, "cells": 128, "mean_from_the_stack_with_no_layer": 0.177}, "r2SCAN": {"vacuum_step_hafnia_less_silica_eV": -1.587, "slab_gap_eV": 3.874, "highest_filled_state_shares": {"O": 0.95, "Si": 0.02, "Hf": 0.0, "B": 0.01, "Ti": 0.02}, "lowest_empty_state_shares": {"O": 0.19, "Si": 0.02, "Hf": 0.01, "B": 0.0, "Ti": 0.78}, "threshold_shift_V": 0.58, "largest_force_left_eV_per_angstrom": 0.112, "dopants": {"B": {"effective_coordination_number": 3.09, "oxygen_bond_angstrom": 1.378, "share_of_its_oxygens_on_Si": 0.67, "share_of_its_oxygens_on_Hf": 0.11}, "Ti": {"effective_coordination_number": 4.39, "oxygen_bond_angstrom": 1.852, "share_of_its_oxygens_on_Si": 0.44, "share_of_its_oxygens_on_Hf": 0.33}}, "Si_O_Si_bridges": 38, "oxygens_on_one_Si": 20, "O_O_bonds": 0}, "structure_from_the_learned_potentials": {"cell_angstrom": [10.5, 10.5, 29.0], "elements": "O Si O Si O O O O O O Si O Si O O O O Si O Si O O O Si O O Si O O O O Si Si Si O O Si O Si O O O O O O O Si Si Si O Si O Si Si O Si O O O O Si O Si Si O O O O O O Si O O Hf O O Hf Hf Hf Hf O Hf O O Hf O Hf Hf Hf Hf O Hf O O O Hf O O Hf Hf O O O O O O O O O O O Hf Hf O O O O O Hf O Hf Hf O Hf Hf O O O Hf O O O O O O O Hf O O O O O O O O O O B O O O B O O B B B Ti O O Ti O B O O", "tags": "011100111010010010100100011001100000111000110001110100000111101111111011211212222112122221111221122112222122121211212221211211122221121111121211111111111111111111111", "positions_angstrom": [[3.092, 1.121, 7.761], [1.18, 1.024, 14.596], [5.485, 6.115, 9.714], [5.612, 2.232, 10.601], [2.183, 6.984, 5.969], [3.866, 6.94, 8.01], [2.104, 2.088, 9.92], [10.059, 8.417, 9.715], [4.516, 3.42, 10.392], [9.058, 6.115, 8.679], [3.052, 7.329, 11.347], [5.565, 9.463, 7.602], [1.804, 0.98, 8.726], [0.097, 6.027, 10.727], [3.583, 2.873, 5.946], [0.832, 9.074, 6.608], [2.812, 3.152, 12.338], [8.568, 6.41, 7.168], [4.434, 8.115, 10.966], [7.041, 9.083, 8.164], [3.903, 4.361, 8.244], [10.348, 5.877, 13.377], [1.005, 6.893, 8.281], [4.42, 4.039, 6.729], [9.868, 6.897, 6.279], [6.78, 8.616, 9.699], [3.285, 2.46, 10.978], [9.535, 0.22, 5.6], [8.294, 2.97, 8.229], [3.575, 8.788, 14.516], [7.025, 1.323, 20.008], [8.001, 0.454, 6.132], [0.483, 0.132, 6.334], [3.167, 1.306, 6.155], [6.786, 10.088, 5.395], [8.024, 4.979, 6.546], [6.647, 7.354, 13.483], [6.741, 7.193, 11.864], [0.401, 6.833, 16.811], [7.524, 7.674, 7.41], [7.779, 2.079, 5.954], [0.487, 0.898, 7.781], [6.824, 3.946, 13.214], [6.411, 1.502, 9.37], [7.997, 10.326, 7.662], [5.934, 3.531, 6.936], [3.774, 6.914, 6.366], [7.888, 2.213, 9.614], [7.033, 4.723, 14.616], [1.733, 10.079, 9.507], [7.532, 3.424, 6.878], [7.49, 6.248, 14.283], [3.947, 5.738, 9.117], [5.308, 9.598, 6.005], [4.627, 8.132, 5.654], [0.841, 7.464, 6.757], [4.285, 0.281, 5.588], [9.096, 1.503, 10.343], [5.13, 7.106, 13.965], [7.142, 8.821, 13.925], [0.74, 9.258, 10.478], [4.343, 5.45, 5.901], [10.305, 6.844, 9.392], [5.89, 7.489, 10.513], [4.863, 8.006, 19.285], [3.04, 7.054, 12.942], [1.6, 2.74, 17.916], [2.968, 5.977, 10.393], [0.001, 10.153, 11.561], [1.712, 0.873, 5.523], [10.101, 5.112, 11.95], [4.454, 1.275, 11.281], [3.794, 3.046, 21.599], [0.336, 6.446, 19.83], [0.736, 2.394, 15.347], [8.995, 8.292, 23.553], [9.274, 2.418, 15.005], [10.292, 3.041, 23.182], [2.38, 8.293, 22.081], [5.044, 3.041, 23.183], [6.515, 10.041, 21.791], [8.018, 1.277, 18.021], [4.548, 0.997, 19.45], [9.044, 6.54, 21.596], [0.55, 9.836, 19.703], [8.994, 1.294, 23.553], [10.291, 6.54, 23.181], [10.293, 10.04, 23.182], [7.628, 1.291, 22.078], [3.295, 6.58, 19.151], [7.286, 8.35, 20.035], [5.5, 2.8, 19.68], [5.683, 0.211, 13.987], [9.044, 10.04, 21.596], [3.746, 8.294, 23.557], [5.091, 4.723, 17.241], [3.818, 6.14, 17.3], [3.745, 4.798, 23.557], [2.379, 4.794, 22.082], [6.42, 6.595, 19.504], [10.281, 0.872, 13.744], [0.936, 4.792, 23.604], [3.745, 1.294, 23.556], [8.995, 4.793, 23.554], [1.266, 6.543, 21.792], [6.76, 10.214, 17.972], [9.045, 3.042, 21.595], [6.188, 8.29, 23.601], [9.405, 2.902, 17.775], [6.517, 3.041, 21.793], [1.817, 1.2, 19.968], [5.043, 10.04, 23.182], [3.001, 1.376, 18.093], [9.536, 6.192, 17.382], [6.187, 1.291, 23.604], [10.064, 4.634, 19.481], [1.266, 3.042, 21.794], [1.266, 10.043, 21.793], [7.63, 4.791, 22.078], [9.762, 0.84, 19.141], [2.378, 1.293, 22.082], [8.461, 4.642, 18.054], [10.005, 8.222, 19.559], [7.628, 8.292, 22.078], [5.859, 9.836, 19.604], [0.947, 6.141, 15.47], [5.647, 4.535, 15.398], [3.794, 10.043, 21.598], [5.042, 6.541, 23.182], [6.515, 6.541, 21.791], [3.795, 6.544, 21.597], [2.625, 0.971, 13.882], [1.53, 10.058, 17.899], [0.937, 8.292, 23.605], [6.81, 3.096, 18.118], [1.235, 10.253, 15.582], [0.321, 2.708, 19.304], [7.64, 0.166, 12.585], [4.946, 5.123, 19.504], [0.937, 1.291, 23.605], [2.136, 5.148, 20.034], [6.187, 4.79, 23.604], [6.779, 5.887, 17.664], [1.847, 4.672, 13.864], [8.262, 4.114, 15.552], [8.727, 2.604, 12.958], [0.262, 8.436, 16.632], [6.801, 10.084, 13.521], [8.594, 4.651, 11.718], [1.408, 6.618, 18.081], [2.09, 8.166, 20.025], [1.013, 9.562, 16.704], [7.583, 4.959, 19.959], [0.618, 3.838, 11.99], [1.757, 3.9, 12.74], [3.906, 7.66, 13.829], [7.842, 3.602, 12.323], [3.995, 0.045, 14.739], [8.361, 1.112, 16.067], [7.094, 2.941, 11.037], [9.244, 0.847, 12.132], [1.733, 8.188, 11.132], [0.88, 5.584, 14.234], [3.842, 0.588, 16.443], [4.216, 3.057, 18.078]]}, "structure_after_r2SCAN": {"cell_angstrom": [10.5, 10.5, 29.0], "elements": "O Si O Si O O O O O O Si O Si O O O O Si O Si O O O Si O O Si O O O O Si Si Si O O Si O Si O O O O O O O Si Si Si O Si O Si Si O Si O O O O Si O Si Si O O O O O O Si O O Hf O O Hf Hf Hf Hf O Hf O O Hf O Hf Hf Hf Hf O Hf O O O Hf O O Hf Hf O O O O O O O O O O O Hf Hf O O O O O Hf O Hf Hf O Hf Hf O O O Hf O O O O O O O Hf O O O O O O O O O O B O O O B O O B B B Ti O O Ti O B O O", "tags": "011100111010010010100100011001100000111000110001110100000111101111111011211212222112122221111221122112222122121211212221211211122221121111121211111111111111111111111", "positions_angstrom": [[3.092, 1.121, 7.761], [0.939, 0.693, 14.447], [5.48, 6.086, 9.712], [5.562, 2.156, 10.49], [2.183, 6.984, 5.969], [3.866, 6.94, 8.01], [2.066, 2.072, 9.92], [10.082, 8.388, 9.756], [4.474, 3.367, 10.409], [9.058, 6.115, 8.679], [3.037, 7.26, 11.341], [5.565, 9.463, 7.602], [1.804, 0.98, 8.726], [0.112, 5.962, 10.706], [3.583, 2.873, 5.946], [0.832, 9.074, 6.608], [2.823, 2.929, 12.395], [8.568, 6.41, 7.168], [4.439, 8.043, 11.026], [7.041, 9.083, 8.164], [3.903, 4.361, 8.244], [10.294, 5.646, 13.319], [1.005, 6.893, 8.281], [4.42, 4.039, 6.729], [9.868, 6.897, 6.279], [6.763, 8.591, 9.699], [3.271, 2.356, 10.972], [9.535, 0.22, 5.6], [8.294, 2.97, 8.229], [3.448, 8.501, 14.543], [6.973, 0.924, 19.868], [8.001, 0.454, 6.132], [0.483, 0.132, 6.334], [3.167, 1.306, 6.155], [6.786, 10.088, 5.395], [8.024, 4.979, 6.546], [6.602, 7.218, 13.473], [6.756, 7.101, 11.853], [0.297, 6.551, 16.767], [7.524, 7.674, 7.41], [7.779, 2.079, 5.954], [0.487, 0.898, 7.781], [6.868, 3.851, 13.111], [6.336, 1.495, 9.209], [7.997, 10.326, 7.662], [5.934, 3.531, 6.936], [3.774, 6.914, 6.366], [7.839, 2.117, 9.535], [6.992, 4.569, 14.548], [1.767, 10.044, 9.457], [7.532, 3.424, 6.878], [7.433, 6.114, 14.3], [3.947, 5.738, 9.117], [5.308, 9.598, 6.005], [4.627, 8.132, 5.654], [0.841, 7.464, 6.757], [4.285, 0.281, 5.588], [8.977, 1.288, 10.242], [5.082, 6.917, 13.909], [7.038, 8.702, 13.918], [0.786, 9.251, 10.461], [4.343, 5.45, 5.901], [10.314, 6.821, 9.395], [5.894, 7.45, 10.521], [4.826, 7.608, 19.157], [2.984, 6.833, 12.898], [1.527, 2.278, 17.68], [2.934, 5.948, 10.354], [0.083, 10.206, 11.515], [1.712, 0.873, 5.523], [10.129, 4.947, 11.85], [4.432, 1.151, 11.14], [3.77, 2.642, 21.459], [0.267, 5.998, 19.696], [0.586, 2.146, 15.088], [8.971, 7.889, 23.414], [9.107, 2.154, 14.957], [10.268, 2.637, 23.042], [2.356, 7.89, 21.941], [5.02, 2.638, 23.043], [6.491, 9.638, 21.651], [7.914, 0.88, 17.861], [4.493, 0.585, 19.306], [9.02, 6.137, 21.456], [0.526, 9.429, 19.586], [8.97, 0.891, 23.413], [10.267, 6.137, 23.041], [10.269, 9.637, 23.042], [7.605, 0.888, 21.938], [3.244, 6.212, 19.019], [7.245, 7.943, 19.902], [5.427, 2.399, 19.555], [5.449, -0.024, 13.726], [9.02, 9.637, 21.456], [3.722, 7.891, 23.417], [5.022, 4.33, 17.111], [3.766, 5.752, 17.179], [3.721, 4.394, 23.418], [2.355, 4.391, 21.942], [6.375, 6.19, 19.372], [9.954, 0.469, 13.767], [0.912, 4.388, 23.464], [3.721, 0.891, 23.416], [8.971, 4.39, 23.414], [1.242, 6.14, 21.653], [6.699, 9.796, 17.84], [9.021, 2.638, 21.455], [6.164, 7.887, 23.462], [9.33, 2.5, 17.518], [6.493, 2.637, 21.653], [1.742, 0.833, 19.826], [5.019, 9.637, 23.043], [2.962, 0.977, 17.938], [9.465, 5.903, 17.414], [6.163, 0.888, 23.464], [10.031, 4.168, 19.299], [1.242, 2.638, 21.654], [1.242, 9.64, 21.654], [7.606, 4.388, 21.938], [9.708, 0.408, 18.913], [2.354, 0.889, 21.942], [8.397, 4.256, 17.891], [9.992, 7.818, 19.499], [7.605, 7.888, 21.938], [5.82, 9.427, 19.48], [0.816, 5.85, 15.44], [5.588, 4.257, 15.259], [3.77, 9.639, 21.458], [5.018, 6.137, 23.042], [6.491, 6.138, 21.651], [3.771, 6.141, 21.458], [2.343, 0.558, 13.666], [1.569, 9.627, 17.808], [0.913, 7.888, 23.466], [6.74, 2.715, 17.996], [1.054, 10.071, 15.588], [0.259, 2.262, 19.071], [7.463, -0.041, 12.411], [4.906, 4.715, 19.374], [0.913, 0.887, 23.466], [2.085, 4.766, 19.889], [6.163, 4.387, 23.464], [6.716, 5.49, 17.533], [1.801, 4.454, 13.858], [8.187, 3.917, 15.503], [8.689, 2.4, 12.865], [0.154, 8.145, 16.543], [6.638, 9.9, 13.371], [8.648, 4.433, 11.573], [1.357, 6.3, 17.977], [2.076, 7.797, 19.905], [0.935, 9.252, 16.631], [7.568, 4.581, 19.819], [0.687, 3.708, 11.874], [1.761, 3.708, 12.721], [3.834, 7.415, 13.811], [7.856, 3.445, 12.216], [3.806, -0.222, 14.534], [8.076, 0.831, 15.891], [7.057, 2.803, 10.967], [9.1, 0.645, 12.045], [1.766, 8.193, 11.159], [0.803, 5.335, 14.193], [3.745, 0.351, 16.219], [4.14, 2.669, 17.974]]}, "run_times": ["melt and quench of 2 cells with the learned potential PET-MAD, 64 runs (165 atoms): 2,406 to 5,073 s each on 4 vCPUs (AMD EPYC, Intel Xeon).", "r²SCAN relaxation, 128 runs (165 atoms): 118 to 1,093 s each on 16 vCPUs (AMD EPYC, Intel Xeon).", "HSE06 single point, 4 runs (165 atoms): 463 to 652 s each on 16 vCPUs (AMD EPYC, Intel Xeon)."]}